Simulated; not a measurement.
{"formula": "TcH3C2O2Cl2", "space_group": "P-1", "property": "refractive index and optical absorption", "method": {"name": "r²SCAN+rVV10 by independent particles, moved to HSE06's gap, without excitons, local fields, phonons or spin–orbit coupling", "program": "dft", "known_error": "We have no test on magnets, and in our tests on 54 other crystals with direct gaps over 1.2 eV, it missed the refractive index measured below the gap by 3% on average."}, "notes": ["In a magnet one shift for all transitions is crude, and those within an ion's own shell, which colour many such crystals, are missing. Local fields would lower the index and the absorption most for light polarised perpendicular to its chains.", "The onsets share the error of HSE06's gap. In our one test on a magnet of a 4d or 5d metal HSE06's gap was about 2 eV wider than the measured one, and in 44 magnetic insulators of 3d metals it missed by 0.7 eV on average.", "The remaining notes are on the crystal's structure and ground state.", "Without a U, the gap in r²SCAN+rVV10 of a compound with moments on an open d shell can be several times too narrow.", "r²SCAN+rVV10 can choose the wrong magnetic order, or give one to a crystal that really has none."], "values": {"refractive_index_at_long_wavelengths": 2.05, "electronic_permittivity": 4.2, "refractive_index_at_589_nm": 2.16, "refractive_index_at_589_nm_by_polarisation": {"at 55° from b": 1.88, "at 35° from b": 2.12, "at 22° from a": 2.44}, "birefringence_at_long_wavelengths": 0.436, "birefringence_at_589_nm": 0.559, "abbe_number": 10, "onset_of_direct_absorption_at_1_per_μm_eV": 2.96, "onset_above_band_gap_eV": 0.02, "onset_of_direct_absorption_at_10_per_μm_eV": 3.02, "direct_absorption_at_589_nm_per_μm": 0, "efficiency_of_an_ideal_solar_cell_0.5_μm_thick_by_direct_absorption_percent": 4.4}, "structure": {"cell": {"a": 6.096, "b": 6.379, "c": 8.077, "alpha": 111.21, "beta": 97, "gamma": 108.58}, "sites": [["Tc", "2i", 0.1638, 0.0239, 0.4586], ["H", "2i", 0.2379, 0.7792, -0.031], ["H", "2i", 0.5219, 0.7583, 0.9555], ["H", "2i", 0.3416, 0.6225, 0.0777], ["C", "2i", 0.2158, 0.432, 0.7895], ["C", "2i", 0.3398, 0.6641, 0.9578], ["O", "2i", 0.0068, 0.6922, 0.2401], ["O", "2i", 0.3324, 0.3535, 0.6783], ["Cl", "2i", 0.135, 0.2025, 0.2613], ["Cl", "2i", 0.355, 0.8554, 0.6101]], "relaxed_in": "r²SCAN+rVV10", "starting_structure": "a measured one from the Crystallography Open Database"}, "ground_state": {"method": "r²SCAN+rVV10", "program": "dft", "energy_above_hull_meV_per_atom": 75, "magnetic_order": "antiferromagnetic"}, "notes_on_the_results": {"notes": ["Every transition is moved up by 1.31 eV, which makes the least direct gap 2.96 eV, as in HSE06. That is also its band gap, to within 0.02 eV.", "The transition across r²SCAN+rVV10's least direct gap is weak: its Kane energy 2|p|²/m is 0.01 eV, as a mean over polarisations. The first transition at that point whose mean Kane energy is 1 eV or more lies 1.62 eV higher. But absorption is strong just above that gap, so the transition across the least direct gap doesn't describe the edge.", "The polarisations' onsets lie close together: their spread, from where one reaches 1 per μm to where all do, is 0.05 eV.", "Up to 10 eV, the mean ε₂, smoothed, has 5 peaks, of which the lowest in energy and the most prominent are 2.2 at 3.1 eV, 9.3 at 4.6 eV, 4.2 at 5.3 eV and 5.6 at 7.8 eV.", "Sunlight (AM1.5G) offers 2.2 mA/cm² above the band gap of 2.95 eV, of which a film 500 nm thick on a mirror, with no reflection at its front, absorbs 1.8. With only the radiative loss of a perfect absorber with that gap, a film's efficiency would be 4.4%."]}, "run_times": {"this_property": ["HSE06 single point with band energies (40 atoms, 18 k-points, bands at 9 k-points, spin-polarised): 70 s on 32 vCPUs (AMD EPYC).", "r²SCAN+rVV10 single point with independent-particle optics, 2 runs (40 atoms, 80 k-points, spin-polarised): 92 s (1 k-point for the optics, 76 empty bands) and 57 min (136 empty bands) on 16 vCPUs (AMD EPYC).", "Together these used 16 vCPU-hours."]}}